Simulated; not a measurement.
{"material": "YTl", "space_group": "Pm-3m (221)", "method": "Plane-wave PAW DFT in our DFT code, on a perfect, fully ordered crystal, which may really be disordered, or stable only at another pressure or temperature. The main method, r²SCAN, relaxed it at 0 K within its space group, and searched its primitive cell for a lower electronic or magnetic state. Its Fermi surface is in r²SCAN, PBEsol, LAK (the meta-GGA of Lebeda, Aschebrock and Kümmel), HSE06 and r²SCAN with spin–orbit coupling, all from that structure and any moments, with no further search. Spin–orbit coupling is left out unless it's named. The interpolated bands were cut into sheets at a row of energies, for a thermal mean at 295 K, and Chambers's formula was summed over the electrons' semiclassical orbits on them, without magnetic breakdown. Except in any section on phonons, the scattering isn't calculated. Every state is assumed to have either the same mean free path λ or the same relaxation time, whose size then cancels from the weak-field Hall coefficient.", "definitions": "The Hall tensor R is that of E = (R B) × J, and is negative for electrons. Its mean is a third of its trace. The Hall density is 1/|eR|, from that mean, and counts the carriers only for a single round pocket. ρλ is the resistivity times an equal path, and its mean is that of the mean conductivity. The Hall mobility is the size of the mean R over the mean resistivity, so in an anisotropic metal it mixes directions. It's left out where the anisotropy is extreme, or puts it above the mobility for every choice of axes. The ballistic conductance is per area of the named plane. x lies along a, y in the plane of a and b, and z at right angles to both.", "tests": "Our tests, as shares of a Hall tensor's largest component (or of 0.5e-10 m³/C, if that is more), for assumed scattering: in the main method, finer meshes and sheets moved about 4,000 metals' tensors at 0 K by a median 0.3%, about one in 100 by over 10%, and the worst by 56%. Our own sum over the triangles stands in for the orbits where the usual sheets failed, where ρλ differs over tenfold between directions, or where the tensors at 0 and 295 K lie very far apart. In PBEsol, VASP with BoltzTraP2 repeated 131 cells of up to 8 atoms within a median 2.5% for equal paths and 5% for equal times, though a tenth were over about 20% off, and the worst 73%. The finer settings moved the mean transverse magnetoresistance at 100 T nm by a median 0.3% of itself and up to 20%, where it's over 0.001%. HSE06's k-mesh is twice as coarse as the others', and neither it nor the phonons' meshes were tested.", "lab_check": "Our Hall coefficients missed their lab check, which was fixed beforehand for equal paths. In 15 nonmagnetic compounds at room temperature, two of them silicides and none an aluminide, the main method's differed from the measured ones by a median 59%, with one sign wrong, and 5 of 14 elements' signs were wrong too. For equal times the compounds' differed by 57%, with no sign wrong. With the phonons' own scattering they differed by 39%, with no sign wrong, in the 14 that gave a value. Most of the measurements are of films or were read off figures, and three doubtful ones were left out. Other studies of three of our worst misses, which we looked for only afterwards, differ from those used by up to tenfold and lie nearer to ours, so these figures may overstate our errors up to twofold.", "series": ["The Tl–Y system: Hall coefficients", "Crystals in Pm-3m with 1 Tl and 1 X in the primitive cell: Hall coefficients", "Crystals in Pm-3m with 1 Y and 1 X in the primitive cell: Hall coefficients"], "doubts": ["Some of these results are doubtful; see the notes after them."], "with_the_phonons'_scattering": {"method": "The linearised Boltzmann equation was solved at 295 K, at each functional's own 0 K lattice and without spin–orbit coupling, with harmonic phonons and their couplings from density-functional perturbation theory. It leaves out thermal expansion, anharmonicity, defects and all other scattering. The mean free path is ρλ over the resistivity, averaged over three axes.", "by_method": {"r²SCAN": {"Hall_coefficient_1e-10_m3_C": -4.84, "resistivity_uohm_cm": 34.8, "mean_free_path_nm": 5.46, "Hall_mobility_cm2_V_s": 14.0, "cell_lengths_A": [3.782, 3.782, 3.782]}, "PBEsol": {"Hall_coefficient_1e-10_m3_C": -7.14, "resistivity_uohm_cm": 35.3, "mean_free_path_nm": 5.55, "Hall_mobility_cm2_V_s": 20.0, "cell_lengths_A": [3.737, 3.737, 3.737]}, "RPBE": {"Hall_coefficient_1e-10_m3_C": -5.26, "resistivity_uohm_cm": 34.2, "mean_free_path_nm": 5.21, "Hall_mobility_cm2_V_s": 15.0, "cell_lengths_A": [3.848, 3.848, 3.848]}}, "the_resistivity's_lab_check": "This method missed its lab check. At room temperature the main method differed from the measured phonon-limited resistivities of 10 compounds by a factor of 1.6 on average (7 too low). Studies of one compound can differ by 70%. It differed from 16 less certain values, most of which include defects' resistance, by a factor of 1.9 on average (15 too low)."}, "Hall_coefficient_at_295_K_for_assumed_scattering_1e-10_m3_C": {"r²SCAN": {"equal_mean_free_paths": -2.17, "equal_relaxation_times": -8.82}, "PBEsol": {"equal_mean_free_paths": -2.92, "equal_relaxation_times": -10.2}, "LAK": {"equal_mean_free_paths": -1.9, "equal_relaxation_times": -8.76}, "HSE06": {"equal_mean_free_paths": -2.01, "equal_relaxation_times": -6.96}, "r²SCAN with spin–orbit coupling": {"equal_mean_free_paths": -2.09, "equal_relaxation_times": -9.85}}, "its_mean_for_equal_paths": {"sign": "All 5 methods with a value have it negative, though they share that assumption.", "range_across_methods_1e-10_m3_C": 1.02, "as_percent_of_their_mean_size": 46.0}, "from_that_mean": {"r²SCAN": {"sign": "as of electrons", "Hall_density_1e22_per_cm3": 2.87, "Hall_density_per_atom": 0.776, "Hall_mobility_for_each_nm_of_path_cm2_V_s": 1.14}, "PBEsol": {"sign": "as of electrons", "Hall_density_1e22_per_cm3": 2.14, "Hall_density_per_atom": 0.579, "Hall_mobility_for_each_nm_of_path_cm2_V_s": 1.57}, "LAK": {"sign": "as of electrons", "Hall_density_1e22_per_cm3": 3.28, "Hall_density_per_atom": 0.888, "Hall_mobility_for_each_nm_of_path_cm2_V_s": 0.941}, "HSE06": {"sign": "as of electrons", "Hall_density_1e22_per_cm3": 3.11, "Hall_density_per_atom": 0.84, "Hall_mobility_for_each_nm_of_path_cm2_V_s": 1.12}, "r²SCAN with spin–orbit coupling": {"sign": "as of electrons", "Hall_density_1e22_per_cm3": 2.99, "Hall_density_per_atom": 0.809, "Hall_mobility_for_each_nm_of_path_cm2_V_s": 1.03}}, "by_band_in_r²SCAN_for_equal_paths": {"about": "The bands near the Fermi level, upwards in energy, but for those with next to no part. Two that a screw axis sticks together on a face of the zone count as one.", "bands": [{"percent_of_the_conductivity": 0.0, "part_of_the_mean_Hall_coefficient_1e-10_m3_C": 0.006}, {"percent_of_the_conductivity": 47.0, "part_of_the_mean_Hall_coefficient_1e-10_m3_C": 4.35}, {"percent_of_the_conductivity": 53.0, "part_of_the_mean_Hall_coefficient_1e-10_m3_C": -6.53}]}, "magnetoresistance": {"about": "The rise of the resistivity in a field, in % and to no finer than 0.001, for equal paths. It depends only on the field times the path. A mean is over fields and currents along x, y and z. These values have no lab check.", "transverse_mean": {"r²SCAN": {"100 T nm": 0.69, "1000 T nm": 39.0}, "PBEsol": {"100 T nm": 0.77, "1000 T nm": 43.0}, "LAK": {"100 T nm": 0.68, "1000 T nm": 38.0}, "HSE06": {"100 T nm": 0.62, "1000 T nm": 36.0}, "r²SCAN with spin–orbit coupling": {"100 T nm": 0.74, "1000 T nm": 40.0}}, "longitudinal_mean": {"r²SCAN": {"100 T nm": 0.37, "1000 T nm": 17.0}, "PBEsol": {"100 T nm": 0.4, "1000 T nm": 18.0}, "LAK": {"100 T nm": 0.39, "1000 T nm": 17.0}, "HSE06": {"100 T nm": 0.31, "1000 T nm": 16.0}, "r²SCAN with spin–orbit coupling": {"100 T nm": 0.42, "1000 T nm": 18.0}}}, "Fermi_surface": {"r²SCAN": {"rho_lambda_1e-16_ohm_m2": 19.0, "mean_speed_1e5_m_s": 7.09, "ballistic_conductance_1e15_S_m2": {"(001)": 0.378, "(110)": 0.4, "(111)": 0.396}}, "PBEsol": {"rho_lambda_1e-16_ohm_m2": 18.6, "mean_speed_1e5_m_s": 6.55, "ballistic_conductance_1e15_S_m2": {"(001)": 0.388, "(110)": 0.409, "(111)": 0.404}}, "LAK": {"rho_lambda_1e-16_ohm_m2": 20.2, "mean_speed_1e5_m_s": 7.22, "ballistic_conductance_1e15_S_m2": {"(001)": 0.355, "(110)": 0.377, "(111)": 0.374}}, "HSE06": {"rho_lambda_1e-16_ohm_m2": 17.9, "mean_speed_1e5_m_s": 8.03, "ballistic_conductance_1e15_S_m2": {"(001)": 0.402, "(110)": 0.424, "(111)": 0.421}}, "r²SCAN with spin–orbit coupling": {"rho_lambda_1e-16_ohm_m2": 20.3, "mean_speed_1e5_m_s": 6.66, "ballistic_conductance_1e15_S_m2": {"(001)": 0.356, "(110)": 0.376, "(111)": 0.374}}}, "at_0_K": {"Hall_coefficient_1e-10_m3_C": {"r²SCAN": {"equal_mean_free_paths": -2.36, "equal_relaxation_times": -8.97}}, "largest_change_of_a_component_with_finer_meshes_and_sheets_in_r²SCAN": {"equal_mean_free_paths": {"1e-10_m3_C": 0.005, "percent_of_the_largest_component": 0.2}, "equal_relaxation_times": {"1e-10_m3_C": 0.021, "percent_of_the_largest_component": 0.2}}}, "copper_calculated_likewise": {"Hall_coefficient_at_295_K_1e-10_m3_C": {"with_the_phonons'_scattering": {"r²SCAN": -0.399, "PBEsol": -0.389, "RPBE": -0.477}, "equal_mean_free_paths": {"r²SCAN": -0.357, "PBEsol": -0.358, "LAK": -0.35, "HSE06": -0.375}, "equal_relaxation_times": {"r²SCAN": -0.452, "PBEsol": -0.453, "LAK": -0.444, "HSE06": -0.472}}, "transverse_magnetoresistance_at_100_T_nm_percent": {"r²SCAN": 0.027, "PBEsol": 0.027, "LAK": 0.027, "HSE06": 0.028}}, "structure_in_r²SCAN": {"conventional_cell": {"lengths_A": [3.782, 3.782, 3.782], "angles_deg": [90.0, 90.0, 90.0]}, "primitive_vectors_A": [[3.782, 0.0, 0.0], [0.0, 3.782, 0.0], [0.0, 0.0, 3.782]], "fractional_sites": [["Y", 0.0, 0.0, 0.0], ["Tl", 0.5, 0.5, 0.5]]}, "notes_on_the_results": {"doubts": ["In r²SCAN its bands' parts of the mean Hall coefficient for equal paths nearly cancel, so unequal scattering could change even its sign."]}, "run_times": ["r²SCAN relaxation of the crystal, with a search for lower electronic states, in our DFT code (2 atoms): 12 s on 32 vCPUs (AMD EPYC).", "r²SCAN Fermi sheets at 295 K, with their orbits in a magnetic field, in our DFT code (2 atoms): 30 s on 16 vCPUs (AMD EPYC).", "r²SCAN Fermi sheets at 0 K, with their orbits in a magnetic field, in our DFT code, 2 runs (2 atoms): 5 to 19 s each on 16 vCPUs (AMD EPYC, Intel Xeon).", "PBEsol Fermi sheets at 295 K, with their orbits in a magnetic field, in our DFT code (2 atoms): 45 s on 16 vCPUs (Intel Xeon).", "LAK Fermi sheets at 295 K, with their orbits in a magnetic field, in our DFT code (2 atoms): 28 s on 16 vCPUs (Intel Xeon).", "HSE06 Fermi sheets at 295 K, with their orbits in a magnetic field, in our DFT code (2 atoms): 32 s on 16 vCPUs (Intel Xeon).", "r²SCAN with spin–orbit coupling Fermi sheets at 295 K, with their orbits in a magnetic field, in our DFT code (2 atoms): 39 s on 16 vCPUs (Intel Xeon).", "r²SCAN phonons and their Hall coefficient, in our DFT code (2 atoms): 182 s on 32 vCPUs (Intel Xeon).", "PBEsol relaxation of the crystal, with a search for lower electronic states, in our DFT code (2 atoms): 14 s on 32 vCPUs (AMD EPYC).", "PBEsol phonons and their Hall coefficient, in our DFT code (2 atoms): 170 s on 32 vCPUs (Intel Xeon).", "RPBE relaxation of the crystal, with a search for lower electronic states, in our DFT code (2 atoms): 17 s on 32 vCPUs (Intel Xeon).", "RPBE phonons and their Hall coefficient, in our DFT code (2 atoms): 107 s on 32 vCPUs (Intel Xeon)."]}